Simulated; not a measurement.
{"formula": "La3Rh2Sn4", "space_group": "C2/m", "property": "electric field gradients and quadrupole couplings", "method": {"name": "r²SCAN", "program": "dft", "known_error": "In our tests on 74 crystals, 83 quadrupole couplings of various elements lay typically 10% from the measured ones, and within 25% four times in five, though small ones can be far off."}, "notes": ["The gradients are for atoms at rest. Vzz is the tensor's principal value of largest size. A coupling is the size of eQVzz/h, for the isotope's tabulated quadrupole moment Q (Stone, IAEA, INDC(NDS)-0833, 2021). A site's number counts its element's sites in the structure's order.", "Spin–orbit coupling is left out, which can move the gradients at and beside Sn. In our tests it moved some heavy elements' by next to nothing, and Bi's in Bi₂Se₃ by over half."], "caution": "Some of these results are doubtful; see the notes after them.", "structure": {"cell": {"a": 11.863, "b": 4.639, "c": 8.948, "beta": 106.4}, "sites": [["La", "2a", 0, 0, 0], ["La", "4i", 0.3731, 0, 0.3139], ["Rh", "4i", 0.3003, 0, 0.6197], ["Sn", "4i", 0.0958, 0, 0.3935], ["Sn", "4i", 0.2925, 0, 0.9194]], "relaxed_in": "r²SCAN", "starting_structure": "a calculated one from the Alexandria database"}, "values": {"sites": {"La1": {"Vzz_1e21_V_per_m2": 5.7, "asymmetry": 0.14, "Vzz_axis": "at 66° to its shortest bond (to Sn)", "isotope": "139La", "quadrupole_coupling_size_MHz": 28.4, "highest_NQR_line_MHz": 6.07}, "La2": {"Vzz_1e21_V_per_m2": 6.93, "asymmetry": 0.78, "Vzz_axis": "at 71° to its shortest bond (to Rh)", "isotope": "139La", "quadrupole_coupling_size_MHz": 34.5, "highest_NQR_line_MHz": 6.92}, "Rh": {"Vzz_1e21_V_per_m2": 4.77, "asymmetry": 0.76}, "Sn1": {"Vzz_1e21_V_per_m2": 15.3, "asymmetry": 0.57}, "Sn2": {"Vzz_1e21_V_per_m2": -19.9, "asymmetry": 0.1}}}, "ground_state": {"method": "r²SCAN", "program": "dft", "energy_above_hull_meV_per_atom": 30, "magnetic_order": "none"}, "notes_on_the_results": {"notes": ["At Rh, Sn1 and Sn2, a coarser mesh of k-points may change the gradient by up to a quarter, or by 0.04 × 10²¹ V/m² where it is small."]}, "run_times": {"this_property": ["r²SCAN single point with electric field gradients, 2 runs (9 atoms): 21 s (810 k-points) and 43 s (1,728 k-points) on 16 vCPUs (AMD EPYC)."]}}